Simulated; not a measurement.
{"formula": "Na5NpO4", "space_group": "C2/m", "property": "effective masses", "method": {"name": "r²SCAN without spin–orbit coupling or phonons, as the bare bands' conductivity masses, averaged over each edge's carriers at 300 K", "program": "The DFT code and BoltzTraP2 26.3.1"}, "notes": ["A carrier's mass is the harmonic mean over directions.", "The distance to the next band is the least at one k-point, among the states within 0.1 eV of the edge.", "The masses are averaged over magnetic domains.", "The moments are held in their order, which a real crystal may have lost at 300 K. Another order, even of nearly the same energy, can halve or double a heavy mass.", "In reality an actinide's 5f bands are much changed by spin–orbit coupling and by correlation, which are left out, so the figures for any edge that is made of them are only a rough guide.", "The remaining notes are on the crystal's structure and ground state.", "A partly filled 5f shell has several states in r²SCAN, and a calculation can end in one that is up to 0.1 eV per atom above the lowest, with another gap and another ranking of the magnetic orders.", "The ground state's moments on neptunium are the spins alone, without the orbital moments that spin–orbit coupling brings. The real moments on neptunium, and their order, may be quite different, or they may vanish.", "r²SCAN puts the filled 5f levels of neptunium too high and the empty ones too low, so the real gap may be much wider than r²SCAN's, as it was by 1.5 to 2 eV in our tests of three dioxides.", "The ground state's two gaps alone don't show whether spin–orbit coupling has inverted the bands.", "With spin–orbit coupling a gap in r²SCAN is usually too narrow, unless the bands are inverted, so it needn't be nearer the real one than the gap without.", "r²SCAN can choose the wrong magnetic order, or give one to a crystal that really has none."], "caution": "Some of these results are doubtful; see the notes after them.", "structure": {"cell": {"a": 14.389, "b": 3.493, "c": 6.831, "beta": 99.77}, "sites": [["Na", "2a", 0, 0, 0], ["Na", "4i", 0.3218, 0, 0.6355], ["Na", "4i", 0.3396, 0, 0.2041], ["Np", "2c", 0, 0, 0.5], ["O", "4i", 0.1529, 0, 0.5728], ["O", "4i", 0.4944, 0, 0.7264]], "relaxed_in": "r²SCAN", "starting_structure": "a calculated one from the Alexandria database"}, "values": {"electron_mass_mₑ": 0.83, "electron_masses_by_direction_mₑ": {"along b": 0.31, "at 17° from a": 4.1, "at 17° from the normal to the ab plane": 5.6}, "electron_density_of_states_mass_mₑ": 2.3, "effective_density_of_conduction_states_at_300_K_per_cm3": 8.7e+19, "distance_to_the_next_conduction_band_of_its_spin_eV": 0.83, "hole_mass_mₑ": 13, "hole_masses_by_direction_mₑ": {"at 25° from [101]": 7.4, "along b": 16, "at 14° from [10−1]": 37}, "hole_density_of_states_mass_mₑ": 9.9, "effective_density_of_valence_states_at_300_K_per_cm3": 7.8e+20, "distance_to_the_next_valence_band_of_its_spin_eV": 0.0}, "ground_state": {"method": "r²SCAN", "program": "dft", "energy_above_hull_meV_per_atom": 50, "magnetic_order": "antiferromagnetic"}, "notes_on_the_results": {"notes": ["Spin–orbit coupling, which is left out, takes much of r²SCAN's gap, so the real masses may be far from these, and even several times lighter.", "HSE06 puts a band edge in another valley, so the masses may differ from these.", "The magnetic cell is twice as large as the crystal's primitive cell. That folds the bands, so the next band can be the same one, brought from another wavevector.", "The remaining notes are on the crystal's structure and ground state.", "In its magnetic order, a distortion strains the crystal by up to 0.2%, which is averaged out in the structure that is given."], "on_the_method": {"known_error": "We have no test on magnets or on bands as narrow as its holes', whose masses depend strongly on the functional, and whose real carriers often hop as small polarons."}}, "run_times": {"this_property": ["r²SCAN single point with band energies, 5 runs (20 atoms, 160 k-points, spin-polarised): from 2.5 min (bands at 91 k-points) to 4.8 min (bands at 320 k-points) on 16 vCPUs (Intel Xeon), summing to 18 min.", "BoltzTraP2, band interpolation and Boltzmann transport (20 atoms, 10 bands, 617 irreducible k-points): 8 s on 4 vCPUs (AMD EPYC).", "Together these used 4.8 vCPU-hours."]}}